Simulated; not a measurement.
{"formula": "Ti5In3", "space_group": "Fmmm", "property": "magnetic ground state among collinear orders", "method": {"name": "r²SCAN", "program": "dft", "known_error": "On metals with no moment on V to Ni or in an f shell in our tests, it told rightly whether a magnet has a net moment or is an antiferromagnet in 4 of 7, gave moments to 7 of 18 that have no magnetic order, and made weak magnets' moments several times too large. Its competing phases and elements may have used any of our builds. Put on one zero, their energies agreed within 0.13 meV per atom in nine of ten, but about one magnetic run in fifty ended in another state."}, "notes": ["The moments are spins alone, and a site's is that within a sphere whose radius is about 0.4 of its atom's shortest bond.", "A label such as Ti1 counts that element's sites, in the structure's order.", "r²SCAN can give a metal moments that are too large, or that the real one lacks, and can choose the wrong order."], "caution": "Some of these results are doubtful; see the notes after them.", "structure": {"cell": {"a": 5.948, "b": 8.617, "c": 11.855}, "sites": [["Ti", "4a", 0, 0, 0], ["Ti", "16j", 0.25, 0.25, 0.1205], ["In", "4b", 0, 0, 0.5], ["In", "8i", 0, 0, 0.2441]], "relaxed_in": "r²SCAN", "starting_structure": "a calculated one from the Alexandria database"}, "values": {"magnetic_order": "antiferromagnetic", "kind_of_order_is_decided_in_this_method": true, "net_moment_μB_per_formula_unit": 0.0, "site_moments_μB": {"Ti1": [0.57, -0.57], "Ti2": [0.96, -0.96]}, "list_of_orders": [{"order": "the ground state's order (spins opposed in all of the Ti2–Ti2 pairs at 2.86 Å, none at 2.97 Å, half of the Ti1–Ti2 pairs at 2.98 Å and none of the Ti2–Ti2 pairs at 3.07 Å)", "energy_meV_per_magnetic_atom": -17.4}, {"order": "spins opposed in none of the Ti2–Ti2 pairs at 2.86 Å, none at 2.97 Å, all of the Ti1–Ti2 pairs at 2.98 Å and all of the Ti2–Ti2 pairs at 3.07 Å (0.7 μB on Ti)", "energy_meV_per_magnetic_atom": -1.7}, {"order": "parallel spins", "energy_meV_per_magnetic_atom": 0}]}, "ground_state": {"method": "r²SCAN", "program": "dft", "energy_above_hull_meV_per_atom": 40}, "notes_on_the_results": {"notes": ["By their coarse meshes of k-points, the list's energies can be several meV off.", "The crystal's relaxation moved far from the starting structure.", "Another structure of this formula, one from Alexandria in space group Cmmm, lies 14 meV per atom below the crystal.", "Spins are opposed in all of the Ti2–Ti2 pairs at 2.86 Å and in none at 2.97 Å. The spins form alternating (011) layers, 0.9 to 1.7 Å apart.", "This is the lowest state found from 26 collinear starts. The list's distances and energies, per Ti, are from rougher runs with fewer k-points, on one structure close to the final one. With the two compared states relaxed and with the full k-points, this state lies 15.0 meV per Ti below parallel spins. The list leaves out further states, from +4.6 up.", "In its magnetic order, a distortion strains the crystal by up to 0.2%, which is averaged out in the structure that is given."]}}